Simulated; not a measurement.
{"formula": "NiO", "space_group": "Fm-3m", "property": "the electronic and static permittivities, Born charges and optical vibrations at Γ", "method": {"name": "the dielectric response, starting from the crystal as relaxed in r²SCAN", "program": "our DFT code", "run_in": "r²SCAN, with HSE06's ε∞", "as_run": ["Our DFT code calculated the vibrations at Γ and the Born charges in r²SCAN, from the forces and the Berry phases with atoms moved, for the relaxed crystal, in its magnetic order and averaged over that order's domains. Perturbation theory here doesn't take that functional with spin, so the electronic permittivity is HSE06's, on the same structure. In our tests HSE06's electronic permittivity was 5% below the measured one in MnO, and 7 to 25% below PBEsol+U's in four oxides."], "by_quantity": ["birefringence: HSE06, on the structure from r²SCAN, of the electrons alone, at long wavelengths; in size", "electronic permittivity: HSE06, on the structure from r²SCAN", "refractive index: HSE06, on the structure from r²SCAN, of the electrons alone, at long wavelengths"], "in_general": "Perturbation theory gives the electronic permittivity and, except in most magnets, the Born charges. Where it can't take the ground state's functional, another stands in. Harmonic vibrations give the ions' part. Against measurements, r²SCAN's electronic permittivity was typically 5% off (HSE06's 2%), at worst 31% high or 66% low, and the top frequency 3%. Across 120 crystals, r²SCAN's static permittivity was typically 4% off below 20, and 21% above. Our DFT code gives the electrons' response and force constants. A repeat uses VASP. Our own scripts take slopes where runs give only forces or Berry phases, impose symmetry and sum rules, find the modes, and apply Gonze and Lee's formulas."}, "notes": ["Our DFT code calculated the vibrations at Γ and the Born charges in r²SCAN, from the forces and the Berry phases with atoms moved, for the relaxed crystal, in its magnetic order and averaged over that order's domains. Perturbation theory here doesn't take that functional with spin, so the electronic permittivity is HSE06's, on the same structure. In our tests HSE06's electronic permittivity was 5% below the measured one in MnO, and 7 to 25% below PBEsol+U's in four oxides."], "structure": {"cell": {"a": 4.163}, "sites": [["Ni", "4a", 0, 0, 0], ["O", "4b", 0.5, 0.5, 0.5]], "relaxed_in": "r²SCAN", "starting_structure": "a measured one from the Crystallography Open Database"}, "values": {"electronic_permittivity": "5.12 (in HSE06, on the structure from r²SCAN)", "static_permittivity": 12.3, "refractive_index": "2.262 (in HSE06, on the structure from r²SCAN)", "birefringence": "0 (in HSE06, on the structure from r²SCAN)", "lowest_optical_vibration_at_Γ_in_cm⁻¹": "385 (in r²SCAN)", "highest_vibration_at_Γ_without_the_longitudinal_shift_in_cm⁻¹": "385 (in r²SCAN)", "highest_vibration_at_Γ_with_the_longitudinal_shift_in_cm⁻¹": 598}, "notes_on_the_results": {"notes": ["Electronic permittivity ε∞, with the ions held: 5.12. Well below the gap and above the vibrations, the mean gives a refractive index of 2.262.", "Born charges in e, as means over directions: Ni +2.22, O −2.22.", "Static permittivity, with the ions free and the cell held: 12.3. The ions' part comes from the vibration at 385 cm⁻¹, whose kinetic energy is 79% O and 21% Ni.", "Optical vibrations at Γ, without the longitudinal shift, in cm⁻¹: 385* (×3). Those marked * are infrared-active. With the field that a long polar wave brings, the highest frequency in any direction is 598 cm⁻¹.", "For comparison, the crystal was relaxed again and calculated wholly in PBEsol, with a U of 6.2 eV on Ni. Its volume there is 1.3% larger. That gives a mean electronic permittivity of 5.80 and a static one of 12.7, with the lowest vibration at 384 cm⁻¹."]}, "run_times": {"this_calculation": ["Our DFT code, r²SCAN finite-difference Γ-point phonons with their ground state (4 atoms, 500 k-points, spin-polarised): 54 s on 16 vCPUs (Intel Xeon).", "Our DFT code, r²SCAN single point with Berry-phase polarisation, 3 runs (4 atoms, 10×10×10 k-mesh, spin-polarised): 35 s to 1.8 min each on 4 vCPUs (Intel Xeon), summing to 4.0 min.", "Our DFT code, HSE06 single point (4 atoms, 108 k-points, spin-polarised): 8 s on 16 vCPUs (AMD EPYC).", "Our DFT code, HSE06 DFPT permittivity and Born charges with their ground state (4 atoms, 108 k-points, 144-point k-mesh for the field's response in a reduced basis, 48-point k-mesh for the exact exchange in that response, spin-polarised): 2.0 min on 16 vCPUs (AMD EPYC).", "Our DFT code, PBEsol+U single point, 2 runs (4 atoms, spin-polarised): 4 s (256 k-points) and 6 s (1,323 k-points) on 4 vCPUs (Intel Xeon).", "Our DFT code, PBEsol+U relaxation (4 atoms, 256 k-points, spin-polarised, 5 steps): 10 s on 4 vCPUs (Intel Xeon).", "Our DFT code, PBEsol+U single point with band energies, 2 runs (4 atoms, 1,323 k-points, spin-polarised): 6 s (bands at 24 k-points) and 7 s (bands at 155 k-points) on 4 vCPUs (Intel Xeon).", "Our DFT code, PBEsol+U DFPT Γ-point phonons, permittivity and Born charges with their ground state (4 atoms, 256 k-points, 256-point k-mesh for the field's response in a reduced basis, spin-polarised): 1.8 min on 4 vCPUs (Intel Xeon).", "Together these used 74 vCPU-minutes."]}}